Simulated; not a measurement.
{"step": "H2O* + Cl* → HCl* + OH*", "face": "CsCl-type RuSi(110)", "about": "Part of a network of reactions for the thermal atomic layer deposition of RuSi on itself. The slab was cut from the crystal at rev-vdW-DF2's lattice (a = 2.931 Å), and is 6.3 Å thick, with its lowest 50% of atoms held and Ru and Si outermost. In rev-vdW-DF2 it had the lowest surface energy of 8 endings of 5 low-index faces that aren't polar, each in its smallest cell, at chemical potentials midway between those of the film's equilibria with its two neighbouring solids. In rev-vdW-DF2's tests of this slab with Cl, CO and an adatom, a finer k-mesh than the energies' moved an energy of adsorption by up to 0.03 eV (1.5%), a wider cell (where the site was the same) by 0.02 eV (1.1%), and more held layers by 0.04 eV (2.2%), where the percentages are of those energies' mean size. The film is taken to be this form of the crystal, though it may grow in another, or be amorphous.", "method": "Plane-wave PAW DFT in our DFT code. rev-vdW-DF2 made the structures and vibrations, from starts that learned potentials proposed, and r²SCAN+rVV10, optB88-vdW and RPBE are single points on those structures. optB88-vdW is close kin to rev-vdW-DF2, so their agreement shows little, and RPBE has no dispersion, so it binds large fragments too weakly. A star marks what is adsorbed. Each fragment is alone in its cell on a clean face, where a film that grows is crowded and rough. Energies are electronic, with no zero-point energy unless they say so. The slab is Ru32Si32, with its lowest 32 atoms held, in a cell of 0.97 nm² by 22.5 Å, with a dipole correction. Its k-mesh is 2×2 shifted for structures and 3×3 for energies, which are extrapolated from a Gaussian smearing of 0.2 eV. Each energy had a search for lower electronic states. rev-vdW-DF2's also tested for a magnet, and the other methods have spin only where it found one. Wavenumbers are with the slab held still, so by the reduced mass the stretch of a bond to one of its atoms is too low, by up to about half where that atom is much the lighter. Reactants and products are each at their lowest found, and apart, from runs that aren't among those timed here. Atoms count as bonded within 1.22 times the sum of their covalent radii plus 0.1 Å, and hollows of different stacking aren't told apart.", "search": "The learned potential PET-MAD began 18 scans and 40 guesses with the bonds half made, and refined the lowest, which it also tried at 24 other places. Another learned potential climbed from 32 copies of the lowest tops. DFT tried 3 of the lowest paths, and a lower one may exist. Moves between sites and conformers are taken to be faster than the step. One calculator jumped between all these structures, which is the likely cause of any warning on its trajectory's energy.", "known_errors": ["Against 15 barriers of small molecules on Ru, Rh, Ir and NiAl, derived from measurements (three are those of functionals that match molecular beams, one of them RPBE), the mean absolute error was 0.41 eV (46% of the mean size) in rev-vdW-DF2, 0.50 (55%) in r²SCAN+rVV10, 0.35 (39%) in optB88-vdW and 0.16 (18%) in RPBE. On average rev-vdW-DF2 put the 7 from the gas 0.56 eV (77%) too low, the 5 splittings on the surface 0.29 eV (31%) too low and the 3 recombinations 0.28 eV (22%) too high. In rev-vdW-DF2, 29 differences between them of over 0.2 eV (0.87 on average) were 58% off, and 86% had the right sign. So rev-vdW-DF2 missed our pass mark (0.2 eV and 25%, with differences under 50% off and 85% right in sign). RPBE met it. Trends between faces are barely tested. No measured case had a halogen, a precursor or a large ligand, or was on Mo or a silicide.", "A random 162 steps were searched again on PET-MAD alone, about three times as hard and from another seed. In rev-vdW-DF2 its top was over 0.1 eV lower (about 14% of a typical barrier) in 24, and that much higher in 11. Only 10 of the lower ones were converged saddles that lead to the products, and those were at most 0.5 eV lower.", "As a test of the program alone, VASP made r²SCAN+rVV10 single points on the same structures for 1099 steps of smaller fragments without spin. Its barriers differed from our DFT code's by a mean 0.004 eV (0.6% of their mean size), and by at most 0.03."], "outcome": "The top is a saddle that was converged on DFT's forces, with a negative curvature along its mode. DFT relaxations from its two sides gave the structures before and after it. Those could stop at 0.05 eV/Å, so either may be a shelf and no true minimum.", "top_above_the_reactants_eV": {"rev-vdW-DF2": 0.59, "r²SCAN+rVV10": 0.7, "optB88-vdW": 0.39, "RPBE": 0.3, "range": "0.40 eV, 81% of their mean size (0.31 eV without RPBE)"}, "reaction_energy_eV": {"rev-vdW-DF2": 0.55, "r²SCAN+rVV10": 0.62, "optB88-vdW": 0.38, "RPBE": 0.42, "range": "0.24 eV, 49% of their mean size (0.24 eV without RPBE)", "signs": "agree"}, "rates": {"about": "By transition-state theory, at kT/h over the highest in free energy of the top and the two sides, with no tunnelling, diffusion or count of equivalent paths. Where two fragments meet, a constant is per site, and is to be multiplied by both coverages. The adsorbate's atoms vibrate harmonically on a rigid slab, with imaginary modes and those under 50 cm⁻¹ raised to that, which understates the entropy of what is loosely bound.", "°C": [200, 300, 400], "forward": {"rev-vdW-DF2_zero_point_change_to_the_top_eV": -0.12, "rev-vdW-DF2_prefactor_over_the_top_at_300_°C_per_s": "1.1e+13", "log10_rate_constant_per_s": {"rev-vdW-DF2": [7.9, 8.8, 9.5], "r²SCAN+rVV10": [6.8, 7.9, 8.7], "optB88-vdW": [10.0, 10.6, 11.1], "RPBE": [9.6, 10.3, 10.8], "range": [3.2, 2.7, 2.4], "range_without_RPBE": [3.2, 2.7, 2.4]}}, "backward": {"rev-vdW-DF2_zero_point_change_to_the_top_eV": -0.01, "rev-vdW-DF2_prefactor_over_the_top_at_300_°C_per_s": "1.2e+13", "log10_rate_constant_per_s": {"rev-vdW-DF2": [12.7, 12.8, 12.8], "r²SCAN+rVV10": [12.4, 12.5, 12.6], "optB88-vdW": [13.0, 13.1, 13.1], "RPBE": [13.0, 13.1, 13.1], "range": [0.6, 0.6, 0.5], "range_without_RPBE": [0.6, 0.6, 0.5]}}}, "in_rev-vdW-DF2": {"apart": {"H2O*": "O to 1 Ru", "Cl*": "Cl to 2 Ru", "HCl*": "Cl to 1 Ru", "OH*": "O to 1 Si"}, "along_the_path": {"before": {"eV_against_the_top_on_the_structures_mesh": -0.7, "parting_O1–H3_Å": 1.03, "forming_H3–Cl4_Å": 1.89, "bonded": "O to 1 Si; Cl to 1 Ru"}, "top": {"eV_against_the_top_on_the_structures_mesh": 0.0, "parting_O1–H3_Å": 2.61, "forming_H3–Cl4_Å": 1.3, "bonded": "O to 1 Si"}, "after": {"eV_against_the_top_on_the_structures_mesh": -0.1, "parting_O1–H3_Å": 3.38, "forming_H3–Cl4_Å": 1.32, "bonded": "O to 1 Si"}}, "at_the_top": {"bonds_to_the_slab_Å": {"O1–Si(s)": [1.68]}, "own_bonds_Å": {"O1–H2": 0.97, "H3–Cl4": 1.3}, "bader_charge_e": -0.83, "bader_charges_e": {"O1": -1.37, "H2": 0.57, "H3": 0.28, "Cl4": -0.3}, "work_function_eV": {"clean": 5.14, "with_it": 5.26}, "largest_move_of_a_slab_atom_Å": 0.65, "wavenumbers_cm-1": "229i 18 36 41 121 125 150 352 618 784 2744 3656", "structure_Å": "O1 0.00 0.00 2.33; H2 0.41 -0.76 2.79; H3 2.47 0.65 2.85; Cl4 3.24 -0.15 3.52; Si(s) -0.01 -0.05 0.65"}}, "notes": ["In RPBE the top lies below the reactants or the products, so the barrier is only the rise to the higher of those."], "run_times": ["a search for a fragment's poses with the learned potential PET-MAD (67 atoms): 131 s on 16 vCPUs (AMD EPYC).", "a search for a step's saddles with the learned potential PET-MAD (68 atoms): 1,350 s on 16 vCPUs (AMD EPYC).", "rev-vdW-DF2 search for a saddle and its ends in our DFT code, with the learned potential PET-MAD choosing the steps, 2 runs (68 atoms): 477 to 1,031 s each on 16 vCPUs (AMD EPYC).", "rev-vdW-DF2 relaxation of a slab in our DFT code (64 atoms): 22 s on 16 vCPUs (AMD EPYC).", "rev-vdW-DF2 single point on a slab in our DFT code, with a search for lower electronic states, 3 runs (64 to 68 atoms): 13 to 216 s each on 16 vCPUs (AMD EPYC).", "r²SCAN+rVV10 single point on a slab in our DFT code, with a search for lower electronic states, 2 runs (64 to 68 atoms): 57 to 102 s each on 16 vCPUs (AMD EPYC).", "optB88-vdW single point on a slab in our DFT code, with a search for lower electronic states, 2 runs (64 to 68 atoms): 25 to 55 s each on 16 vCPUs (AMD EPYC).", "RPBE single point on a slab in our DFT code, with a search for lower electronic states, 2 runs (64 to 68 atoms): 15 to 35 s each on 16 vCPUs (AMD EPYC).", "searches for saddles and their ends with a learned potential, and not DFT (68 atoms): 46 s on one shared H100.", "rev-vdW-DF2 force constants of an adsorbate by finite differences in our DFT code (68 atoms): 302 s on 16 vCPUs (AMD EPYC)."]}